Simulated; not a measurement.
{"formula": "Sc2TeSe2", "space_group": "Immm", "property": "point defect", "of": {"defect": "F on Te's site"}, "method": {"name": "HSE06 supercell at one k-point, with the atoms held where r²SCAN+rVV10 left them after a search in PBEsol, and corrected for its size", "program": "VASP 6.6.1, with our DFT code for the band gap and the permittivities, and pydefect 0.10.1 for the correction"}, "notes": ["Charges from +1 to −1 were calculated, in a supercell of 50 atoms whose images lie 11.4 Å apart. There, at one mean-value k-point, away from Γ, VASP relaxed nine defect structures with PBEsol, and then, with r²SCAN+rVV10, the best at each charge that the defect held. A relaxation stops, often at its first step in the second functional, once it is predicted to gain under 4 meV more in the first or 8 meV in the second, and that gain is counted. One that runs out of steps may have up to 50 meV left. The size correction (after Kumagai and Oba) uses a static permittivity of 17 to 25 by axis.", "Only the nearest neighbours are listed, so longer bonds may be left out.", "A shallow level's depth isn't the hybrid's own, since the model takes its mass and permittivity from the study in r²SCAN.", "The remaining notes are on the crystal's structure and ground state.", "Without spin–orbit coupling, a narrow gap in r²SCAN+rVV10 of a compound of Sb, Te, Hg or Tl can be too wide as well as too narrow.", "With spin–orbit coupling a gap in r²SCAN+rVV10 is usually too narrow, so it needn't be nearer the real one than the gap without."], "caution": "Some of these results are doubtful; see the notes after them.", "values": {"host_band_gap_eV": 1.34, "stable_charges": [1, 0], "transition_levels": [{"charges": "+1/0", "above_valence_band_eV": 1.32, "below_conduction_band_eV": 0.02, "kind": "shallow donor"}]}, "structure": {"cell": {"a": 3.96, "b": 5.354, "c": 12.522}, "sites": [["Sc", "4i", 0, 0, 0.1687], ["Te", "2b", 0, 0.5, 0.5], ["Se", "4j", 0.5, 0, 0.3142]], "relaxed_in": "r²SCAN+rVV10", "starting_structure": "a calculated one, made by putting other elements into a structure from the Materials Project or the Crystallography Open Database and relaxing it with the learned potential PET-OMat"}, "ground_state": {"method": "r²SCAN+rVV10", "program": "our DFT code", "energy_above_hull_meV_per_atom": 33, "magnetic_order": "none"}, "notes_on_the_results": {"notes": ["VASP then ran HSE06 on two of the defect's structures and on the perfect cell, with the atoms held. Those are the states that were stable in r²SCAN or might become so, and the hybrid hasn't tested any other charge. The valence-band top is the perfect cell's highest level, moved by r²SCAN's step from its k-point to the true top, and the gap of 1.3 eV is HSE06's by our DFT code. These values leave out spin–orbit coupling, which narrows the ground state's gap by 0.15 eV.", "As the Fermi level rises through the gap, the defect's charge goes from +1 to 0. (+1/0) is shallow: no deeper state of its electron was found, and a hydrogen-like model with a calculated band mass of 0.57 free-electron masses binds it by roughly 0.018 eV. No negative state was found to be stable in the gap.", "Counting from the valence-band top, the study from r²SCAN+rVV10's energies, in the same gap, has (+1/0) shallow, about 0.018 eV from the conduction-band bottom by a hydrogen-like model.", "At a charge of +1, it has 2 Sc at 2.07 Å, where Te had 4 Sc at 2.90 Å (of which 2 Sc are now 4.00 to 4.04 Å away), and lies 1.1 Å off the site.", "In HSE06 some of the charge is in a band at a charge of 0, so that state is left out.", "At a charge of −1 the extra electrons spread widely from each of the search's usual starting structures that settled in PBEsol, whose conduction band lies too low. So three distorted starting structures were relaxed again at a k-point where that band lies 0.24 eV higher. None gave a settled structure with those electrons localised in the gap. A DX centre isn't ruled out.", "These further numbers aren't settled. A state at a charge of 0 isn't counted, since some of the charge is in a band. If it is counted, then by HSE06's own states, at +1 and 0, (+1/0) lies 0.16 eV inside the conduction band. The energy of so spread an electron depends on the cell. At its one k-point, the perfect crystal's lowest empty level lies 0.38 eV above the conduction-band bottom, and the electron gains up to 0.10 eV by exchange with itself."], "on_the_method": {"known_error": "Twenty donors' levels were 0.13 eV from measured ones on average, but the eight deeper than 0.1 eV were 0.3 off and the worst 1.2."}}, "run_times": {"this_property": ["Our DFT code, r²SCAN single point, 2 runs (5 atoms): 7 s (72 k-points) and 12 s (320 k-points) on 4 vCPUs (AMD EPYC).", "Our DFT code, r²SCAN single point with band energies, 2 runs (5 atoms, 72 k-points): 8 s (bands at 28 k-points) and 10 s (bands at 78 k-points) on 4 vCPUs (AMD EPYC).", "Our DFT code, HSE06 single point with band energies (5 atoms, 135 k-points, bands at 6 k-points): 76 s on 16 vCPUs (AMD EPYC).", "Our DFT code, r²SCAN single point with band energies (5 atoms, 144 k-points, bands at 4 k-points): 7 s on 4 vCPUs (AMD EPYC).", "Our DFT code, r²SCAN DFPT Γ-point phonons, permittivity and Born charges with their ground state (5 atoms, 135 k-points, further k-points of its own for the field's response): 27 s on 16 vCPUs (AMD EPYC).", "pydefect, finite-size charge corrections, 9 runs: 2 to 3 s each on 4 vCPUs (AMD EPYC), summing to 22 s.", "Its runs, timed or not, include those on the perfect crystal, and the semilocal search for the defect's structures."]}}